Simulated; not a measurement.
{"formula": "Cs2PdBr2F4", "space_group": "I4/mmm", "property": "spin–orbit splittings at the band edges", "method": {"name": "r²SCAN with spin–orbit coupling", "program": "dft", "known_error": "In our tests on 11 semiconductors with no atom heavier than tellurium, r²SCAN's split-off energies were typically 5% under the measured ones (in Carrier and Wei, arXiv:cond-mat/0403409), while its gaps are usually too narrow, and its spin splittings have had only one test against measurement (Sakano et al., arXiv:1205.3005)."}, "notes": ["The bands, and so the gap, were made self-consistent with spin–orbit coupling, with no atom moved.", "The crystal has an inversion, which with time reversal keeps every level twofold, so no band's spins are split.", "Coordinates of k are in the reciprocal axes of the conventional cell."], "caution": "The crystal's structure or ground state is in some doubt; see the notes after the results.", "values": {"r²SCAN_gap_without_the_coupling_eV": 1.01, "r²SCAN_gap_with_the_coupling_eV": 0.84, "valence_top_at": "zone-boundary point k = (0, 0, 1)", "conduction_bottom_at": "zone-boundary point k = (0, 0, 1)", "valence_spin_splitting_meV": 0, "valence_spin_splitting_coefficient_α_eV_Å": 0, "conduction_spin_splitting_meV": 0, "conduction_spin_splitting_coefficient_α_eV_Å": 0}, "structure": {"cell": {"a": 7.11, "c": 8.083}, "sites": [["Cs", "4d", 0, 0.5, 0.25], ["Pd", "2a", 0, 0, 0], ["Br", "4e", 0, 0, 0.3056], ["F", "8h", 0.1927, 0.1927, 0]], "relaxed_in": "r²SCAN+rVV10", "starting_structure": "a calculated one from the Alexandria database"}, "ground_state": {"method": "r²SCAN+rVV10", "program": "dft", "energy_above_hull_meV_per_atom": 33, "magnetic_order": "none"}, "notes_on_the_results": {"notes": ["Without the coupling, neither edge is a threefold level that lies clear of the other bands, so no split-off energy is given.", "The remaining notes are on the crystal's structure and ground state.", "In our tests on compounds of Rh, Ir, Pd, Pt or Au with oxygen or a halogen, so narrow a gap in r²SCAN+rVV10 was typically 45 to 65% narrower than HSE06's, which may itself be too wide."]}, "run_times": {"this_property": ["r²SCAN single point, 2 runs (9 atoms): 6 s (75 k-points) and 9 s (192 k-points) on 4 vCPUs (Intel Xeon).", "r²SCAN single point with band energies, 2 runs (9 atoms, 75 k-points): 5 s (bands at 6 k-points) and 7 s (bands at 36 k-points) on 4 vCPUs (Intel Xeon).", "r²SCAN+SOC single point with band energies (9 atoms, 75 k-points, with a search for the band edges over many further k-points): 9 s on 16 vCPUs (Intel Xeon).", "Together these used 4.2 vCPU-minutes."]}}